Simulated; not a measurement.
{"formula": "RbK2RhCl6", "space_group": "Pmmn", "property": "orbital make-up of the electronic states", "method": {"name": "r²SCAN+rVV10, with Löwdin's projections of the states", "program": "our DFT code", "known_error": "In our tests on 61 crystals, our DFT code and VASP agreed within 0.05 eV on a centre and 1 point on a share nine times in ten, but another choice of orbitals often changes a share by 10 to 60% of itself, and typically moves a centre by 0.1 eV, or by 0.3 for an early metal's d and 0.7 for a metal's p."}, "notes": ["Our DFT code projects the states on free atoms' orbitals, made orthogonal by Löwdin's method, and our own script averages over energy, so counts and shares are approximate.", "A shell's centre is the mean energy of the middle 80% of its filled states, over all its element's atoms, and its marks are the means around their 10% and 90% points. Its count includes its share of the bonds, so a formally empty shell has one too.", "Energies are from the valence-band top, and states are counted down to −12 eV, or −17 for Rb 4p, K 3p and Cl 3p. A shell may have gaps between its marks, so its centre is a mean and needn't be a level. Weight in a distant band can pull a mark far out, and the centre too.", "The shares of the highest filled and the lowest empty state are means over any states that are degenerate with them. Those within 0.3 eV can differ, since a flatter band nearby can outweigh that state.", "The rest of the states lies in shells that aren't named, such as most elements' outer s, or in no orbital, as between the atoms. Most metals' empty p shells aren't projected on, so their neighbours' counts and shares take in part of that weight.", "These states are calculated without spin–orbit coupling, which would split Rb 4p.", "The remaining notes are on the crystal's structure and ground state.", "In our tests on compounds of Rh, Ir, Pd, Pt or Au with oxygen or a halogen, the gap in r²SCAN+rVV10 was typically 30 to 50% narrower than HSE06's, which may itself be too wide."], "values": {"filled_shells": {"Rb 4p": {"electrons_per_atom": 6.0, "centre_eV": -9.9, "lower_mark_eV": -9.9, "upper_mark_eV": -9.9}, "K 3p": {"electrons_per_atom": 6.0, "centre_eV": -12.47, "lower_mark_eV": -12.5, "upper_mark_eV": -12.4}, "Rh 4d": {"electrons_per_atom": 7.6, "centre_eV": -1.94, "lower_mark_eV": -4.2, "upper_mark_eV": -0.1}, "Cl 3p": {"electrons_per_atom": 5.6, "centre_eV": -2.3, "lower_mark_eV": -4.1, "upper_mark_eV": -0.9}}, "shares_within_0.3_eV_of_the_valence_band_top_percent": {"Rh 4d": 63, "Cl 3p": 35, "the rest": 2}, "shares_within_0.3_eV_of_the_conduction_band_bottom_percent": {"Rh 4d": 52, "Cl 3p": 38, "the rest": 10}, "shares_of_the_highest_filled_state_percent": {"Rh 4d": 60, "Cl 3p": 39, "the rest": 1}, "shares_of_the_lowest_empty_state_percent": {"Rh 4d": 53, "Cl 3p": 33, "the rest": 14}}, "structure": {"origin_choice": 2, "cell": {"a": 6.871, "b": 10.473, "c": 8.598}, "sites": [["Rb", "2a", 0.25, 0.25, 0.1723], ["K", "4e", 0.25, 0.0465, 0.6663], ["Rh", "2b", 0.25, 0.75, 0.3197], ["Cl", "4e", 0.25, 0.5261, 0.3176], ["Cl", "4f", 0.5066, 0.25, 0.8709], ["Cl", "4f", 0.5139, 0.25, 0.4815]], "relaxed_in": "r²SCAN+rVV10", "starting_structure": "a calculated one from the Alexandria database"}, "ground_state": {"method": "r²SCAN+rVV10", "program": "our DFT code", "energy_above_hull_meV_per_atom": 66, "magnetic_order": "none"}, "notes_on_the_results": {"notes": ["The highest energy at which Rb 4p holds most of the states is −9.86 eV, and the next band begins 5.15 eV above that. The highest energy at which K 3p holds most of the states is −12.41 eV, and the next band begins 2.45 eV above that."]}, "run_times": {"this_property": ["Our DFT code, r²SCAN+rVV10 single point with density of states (20 atoms, 36 k-points, 336-point k-mesh for the density of states): 69 s on 16 vCPUs (Intel Xeon)."]}}